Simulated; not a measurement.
{"formula": "Zr2PdAu", "space_group": "P4/mmm", "property": "electric field gradients and quadrupole couplings", "method": {"name": "r²SCAN", "program": "our DFT code", "known_error": "These runs use's own PAW data, which differ from the ground state's."}, "notes": ["The gradients are for atoms at rest. Vzz is the tensor's principal value of largest size. A coupling is the size of eQVzz/h, for the isotope's tabulated quadrupole moment Q (Stone, IAEA, INDC(NDS)-0833, 2021).", "Spin–orbit coupling is left out, which can move the gradients at and beside Au. In our tests it moved some heavy elements' by next to nothing, and Bi's in Bi₂Se₃ by over half."], "caution": "Some of these results are doubtful; see the notes after them.", "structure": {"cell": {"a": 4.337, "c": 4.006}, "sites": [["Zr", "2e", 0, 0.5, 0.5], ["Pd", "1a", 0, 0, 0], ["Au", "1c", 0.5, 0.5, 0]], "relaxed_in": "r²SCAN", "starting_structure": "a calculated one from the Alexandria database"}, "values": {"sites": {"Zr": {"Vzz_1e21_V_per_m2": 2.1, "asymmetry": 0.19, "isotope": "91Zr", "quadrupole_coupling_size_MHz": 8.94, "highest_NQR_line_MHz": 2.66}, "Pd": {"Vzz_1e21_V_per_m2": -1.28, "asymmetry": 0.0, "isotope": "105Pd", "quadrupole_coupling_size_MHz": 20.5, "highest_NQR_line_MHz": 6.14}, "Au": {"Vzz_1e21_V_per_m2": -17.5, "asymmetry": 0.0, "Vzz_axis": "along c", "isotope": "197Au", "quadrupole_coupling_size_MHz": 232, "highest_NQR_line_MHz": 116}}}, "ground_state": {"method": "r²SCAN", "program": "our DFT code", "energy_above_hull_meV_per_atom": 91, "magnetic_order": "none"}, "notes_on_the_results": {"notes": ["By Löwdin's projections in our DFT code, Au's d orbitals hold 9.52 electrons, and dxy + dx²−y² − (dxz + dyz)/2 − dz² is +0.04, with z along the axis of Vzz. These counts move charge from anions to cations, so they compare only between sites with like neighbours, and to about 0.03 electron. A positive imbalance makes Vzz more positive, but uneven p orbitals, which aren't counted, often outweigh it.", "The gradient at Pd is what is left of large parts that cancel. In our repeats of gradients over 0.3 × 10²¹ V/m² that passed our other checks, our DFT code's and VASP's sizes differed by over a quarter at 3 of 36 sites of Pd.", "The gradient at Au is less sure than the known error says. Those of linear gold(I) were 11 to 38% too small, and those of square-planar gold(III) up to 1.9 mm/s off, most of all where the measured one is near zero.", "At Zr and Pd, a coarser mesh of k-points may change the gradient by up to a quarter, or by 0.04 × 10²¹ V/m² where it is small.", "The remaining notes are on the crystal's structure and ground state.", "Another structure of this formula, one built by analogy with a form of Er₂PtAu, in space group Pmc2_1, lies 71 meV per atom below the crystal."]}, "run_times": {"this_property": ["Our DFT code, r²SCAN single point with electric field gradients (4 atoms, 12,844 k-points): 2.7 min on 4 vCPUs (Intel Xeon).", "Our DFT code, r²SCAN single point with electric field gradients on a coarser k-mesh as a check (4 atoms, 5,120 k-points): 38 s on 4 vCPUs (Intel Xeon).", "Our DFT code, r²SCAN single point (4 atoms, 2,662 k-points): 13 s on 4 vCPUs (AMD EPYC).", "Together these used 14 vCPU-minutes."]}}